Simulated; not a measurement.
{"formula": "MnCu6Al", "space_group": "P-6m2", "property": "altermagnetism and spin splitting", "method": {"name": "r²SCAN", "program": "dft", "known_error": "Its classing of a given order agreed with a second analysis for all 137 antiferromagnets in our tests, so it is as sure as the calculated order and structure."}, "notes": ["These values belong to the calculated collinear order, which may well not be the real one, and another order would have others.", "The remaining notes are on the crystal's structure and ground state.", "r²SCAN can give a metal moments that are too large, or that the real one lacks, and can choose the wrong order."], "caution": "The crystal's structure or ground state is in some doubt; see the notes after the results.", "values": {"is_altermagnet": false, "largest_spin_moment_within_a_sphere_μB": 3.94}, "structure": {"cell": {"a": 5.165, "c": 4.224}, "sites": [["Mn", "1a", 0, 0, 0], ["Cu", "3j", 0.5015, 0.4985, 0], ["Cu", "3k", 0.8308, 0.1692, 0.5], ["Al", "1d", "1/3", "2/3", 0.5]], "relaxed_in": "r²SCAN", "starting_structure": "a calculated one from the Alexandria database"}, "ground_state": {"method": "r²SCAN", "program": "dft", "energy_above_hull_meV_per_atom": 25, "magnetic_order": "antiferromagnetic"}, "notes_on_the_results": {"notes": ["In the calculated order, spins are opposed in all of the Mn–Mn pairs at 4.22 Å and in 2/3 at 5.16 Å. The real crystal's pattern can be another.", "It isn't an altermagnet, since a translation takes one spin's atoms to the other's, which makes the two spins' bands the same at every k-point. None of the orders that were searched is one.", "The remaining notes are on the crystal's structure and ground state.", "A non-collinear magnetic order, of which none was calculated, is likely to be lower.", "In its magnetic order, a distortion strains the crystal by up to 0.4% and shifts atoms by up to 0.02 Å, which is averaged out in the structure that is given."]}}